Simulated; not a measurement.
{"property": "formation energy and charge levels of a defect in a 2D semiconductor or insulator", "host": "monolayer GaSe (GaSe type)", "formula": "GaSe", "defect": "an interstitial of Cu inside the layer", "symbol": "Cu_i", "series": ["Interstitials in monolayer GaSe, with what is put in changing", "Monolayers with Cu as an interstitial, with the host changing"], "method": "Plane-wave PAW DFT in our DFT code, on a free-standing monolayer that repeats only in its plane, with no symmetry and no vibrations. r²SCAN+rVV10 made 82 rough relaxations in a cell of 48 sites at one k-point, from different sites, remade bonds, random moves and net spins, and from the lowest neutral shapes among 120 relaxations in a learned potential. The search had no starts from the learned potential PET-MAD. In 3,051 other cases its starts gave a neutral form over 0.1 eV (4% of a typical gap) below the other first starts' in 1.0%, and such a form of another defect in 2.4%. That test covered only neutral states. r²SCAN+rVV10 relaxed the lowest few at each charge in the main cell of 144 sites at Γ, and HSE06, which has no dispersion here, relaxed the lowest few of those, and each charge's shape at the next. r²SCAN+rVV10 also tried HSE06's lowest. rev-vdW-DF2 relaxed only r²SCAN+rVV10's lowest, or failing that HSE06's. Each of these three functionals has its own lattice, which is held. Forces were brought under 0.025 eV/Å. The charges from −2 to +2 were tried. The screened hybrid is a single point on HSE06's structure. It is r²SCAN with a share of exact exchange that follows the sheet's calculated screening, from 13% at short range to 100% at long range. Spin–orbit coupling is only in the values that name it, which are single points with any moment along the normal. Each listed charge's lowest state in the main cell was tested by our DFT code's search for lower electronic states. A charged cell is corrected to a lone defect by our own form of the dielectric-slab correction (after Komsa and others, Phys. Rev. X 4, 031044), with r²SCAN+rVV10's static polarisabilities and the far atoms' potentials.", "lab_check_and_known_error": "This kind missed its lab check for levels, sites and ionisation energies, and passed it for the type of doping. The levels were measured by tunnelling in Mo and W dichalcogenides on substrates, while these sheets are free, and are themselves uncertain by 0.1 to 0.35 eV. With spin–orbit shifts added, HSE06's one-electron levels missed 21 measured depths by 0.30 eV on average (14% of the gap, against a mark of 10%), mostly by being shallower, and ordered 87% of clearly different pairs rightly. Its charge transition levels missed 12 by 0.29 eV (15%), the screened hybrid's by 0.27 (14%), and both ordered only 55% rightly. HSE06 had the measured type of doping in 24 of 26 cases, and the site, shape or spin in 10 of 14, some of them measured on thicker crystals, and two hosts' ionisation energies missed by 3% on average. Before doubtful measurements were set aside those were 25 of 29, 10 of 15 and, for three hosts, 6%. No formation energy was checked against a measurement. In r²SCAN+rVV10, and mostly in Mo and W dichalcogenides, a cell about twice as large moved formation energies and levels by 0.02 eV on average (under 1% of the mean energy or gap), though a shallow carrier's can move by 0.2. In that functional VASP repeated 49 formation energies to 0.02 eV on average (0.7% of their mean size), and 99 levels to under 0.01 eV (0.3% of the gap). In 59 cases from across this kind, a search with three times the starts found an HSE06 state that was over 0.1 eV lower (4% of a typical gap) at 10 of 195 charges, by up to 0.85 eV, though at none in a Mo or W dichalcogenide.", "definitions": "A defect counts as named while its guests stay near their sites and no other atom leaves its own by most of a bond. Other defects of the same atoms, such as swaps, weren't searched in full. Charge transition levels are thermodynamic, between the lowest shapes and spins found at each charge, and include the weakly screened energy of charging a sheet in vacuum. Of the band gaps, only the screened hybrid's and G₀W₀'s have that energy too, so a level just beyond another method's edge (a negative depth) can be inside a free sheet's gap. The screened hybrid's depths can be a few tenths of an eV too large, as its gap is mostly wider than G₀W₀'s and lacks spin–orbit coupling. A substrate or a dielectric would narrow the gap, and make donors and acceptors shallower. A carrier spreads over the cell if its mean weight on the outer half of the atoms is over 60% of that on all. A charge that is only such a carrier isn't counted, and a method that doesn't hold a charge has no value for its levels. A defect that is positive at mid-gap acts as a donor, and one that is negative as an acceptor, while a neutral one may still be a deep trap. There two charges are given where a level lies within 0.1 eV, and a neutral defect's spread carrier counts as given up. The screening length is 2π times the in-plane polarisability. One-electron levels are Kohn–Sham eigenvalues above that method's valence band, aligned by the far atoms with no charge correction. They're among the ten bands on either side of the last filled one, less those that spread over the cell. Without spin or spin–orbit coupling each holds two electrons. HSE06's solid reservoirs have r²SCAN+rVV10's cells, which are scaled to its own minimum unless they hold layers, chains or molecules. In a limit that is rich in one of the host's elements, the monolayer sets the other's, and no further compound is considered. A method in which the monolayer is unstable against its elements has no such limits. Heights count from the bent sheet, and nearest atoms are in Å from the defect's middle, with z along the normal. Moments are Hirshfeld's. A small v is a vacancy.", "notes": ["At the charge +2, r²SCAN+rVV10 didn't hold a further hole at the defect.", "In r²SCAN+rVV10 the level to the charge -2 lies well inside the conduction band, and isn't listed."], "host_values": {"lattice_constants_Å": {"HSE06": [3.776], "r²SCAN+rVV10": [3.751], "rev-vdW-DF2": [3.793]}, "bonds_in_HSE06_Å": {"Ga–Ga": [2.46], "Ga–Se": [2.47]}, "band_gap_eV": {"HSE06": 2.85, "screened hybrid": 3.74, "r²SCAN+rVV10": 2.59, "rev-vdW-DF2": 1.86, "r²SCAN+rVV10 with spin–orbit coupling": 2.57, "G₀W₀ from r²SCAN, on HSE06's structure": 3.68}, "valence_band_from_the_vacuum_eV": {"HSE06": -6.31, "screened hybrid": -6.79, "r²SCAN+rVV10": -6.08, "rev-vdW-DF2": -6.02, "r²SCAN+rVV10 with spin–orbit coupling": -6.06}, "static_screening_length_in_r²SCAN+rVV10_Å": 37.5, "carriers_trapped_by_the_perfect_sheet": {"about": "In the same cells and methods, the sheet with no defect was searched for a pair of holes or of electrons that traps itself, from joined atoms and broken bonds, and in HSE06 for a single carrier, from a few distortions. A positive depth means that they are lower trapped than in the band, and a negative one that the state is metastable. No barrier to trapping was calculated, and none of this was checked against a measurement.", "states": [{"carriers": "two electrons", "structure_in_HSE06": "One Ga lies 0.44 Å inwards and 0.91 Å sideways from a site of Ga, with 2 Ga at 2.42 and 2.65 Å and 2 Se at 2.49 Å. From it, that site's other neighbours are 1 Se at 3.48 Å. One Ga lies 0.45 Å inwards and 0.92 Å sideways from a site of Ga, with 2 Ga at 2.42 and 2.65 Å and 2 Se at 2.48 and 2.50 Å. From it, that site's other neighbours are 1 Se at 3.50 Å. Those two sites are 4.51 Å apart.", "transition": "(0/-2)", "below_the_conduction_band_eV": {"HSE06": -0.55, "screened hybrid": -0.11, "r²SCAN+rVV10": -0.57}}, {"carriers": "a hole", "structure_in_HSE06": "No bond is made or broken. The largest moment is 0.08 μB, on Se.", "transition": "(+1/0)", "above_the_valence_band_eV": {"HSE06": -0.27, "screened hybrid": 0.17}}, {"carriers": "two holes", "structure_in_HSE06": "Of the host's atoms, these have drawn apart: Ga–Ga from 2.46 to 4.26 Å.", "transition": "(+2/0)", "above_the_valence_band_eV": {"HSE06": -0.57, "screened hybrid": -0.21, "r²SCAN+rVV10": -0.91}}]}, "formation_energy_eV_per_formula_unit": {"HSE06": -1.42, "r²SCAN+rVV10": -1.26, "rev-vdW-DF2": -1.06}}, "formation_energy_when_neutral_eV": {"from fcc Cu": {"HSE06": 2.05, "r²SCAN+rVV10": 2.26, "rev-vdW-DF2": 2.1}}, "energy_released_as_the_free_neutral_atom_joins_the_sheet_eV": {"HSE06": 1.03, "r²SCAN+rVV10": 1.87, "rev-vdW-DF2": 1.5}, "charge_with_the_Fermi_level_at_mid_gap": {"HSE06": "+1", "screened hybrid": "+1", "r²SCAN+rVV10": "+1", "rev-vdW-DF2": "+1"}, "charges_stable_within_the_gap": {"HSE06": [1, -1], "screened hybrid": [1, 0, -1]}, "charge_transition_levels": [{"transition": "(+1/0)", "from_the_vacuum_eV": {"HSE06": -4.32, "screened hybrid": -4.4, "r²SCAN+rVV10": -4.33, "rev-vdW-DF2": -4.51, "r²SCAN+rVV10 with spin–orbit coupling": -4.33}, "above_the_valence_band_eV": {"HSE06": 1.99, "screened hybrid": 2.39, "r²SCAN+rVV10": 1.75, "rev-vdW-DF2": 1.51, "r²SCAN+rVV10 with spin–orbit coupling": 1.72}, "below_the_conduction_band_eV": {"HSE06": 0.86, "screened hybrid": 1.34, "r²SCAN+rVV10": 0.84, "rev-vdW-DF2": 0.36, "r²SCAN+rVV10 with spin–orbit coupling": 0.84}, "notes_on_the_results": {"caution": ["In HSE06 the charge 0 is never the lowest (negative U)."]}}, {"transition": "(0/-1)", "from_the_vacuum_eV": {"HSE06": -4.37, "screened hybrid": -4.37, "r²SCAN+rVV10": -4.38, "rev-vdW-DF2": -4.68, "r²SCAN+rVV10 with spin–orbit coupling": -4.38}, "above_the_valence_band_eV": {"HSE06": 1.94, "screened hybrid": 2.42, "r²SCAN+rVV10": 1.7, "rev-vdW-DF2": 1.34, "r²SCAN+rVV10 with spin–orbit coupling": 1.68}, "below_the_conduction_band_eV": {"HSE06": 0.91, "screened hybrid": 1.32, "r²SCAN+rVV10": 0.89, "rev-vdW-DF2": 0.53, "r²SCAN+rVV10 with spin–orbit coupling": 0.89}, "notes_on_the_results": {"caution": ["In HSE06 the charge 0 is never the lowest (negative U)."]}}, {"transition": "(+1/-1)", "from_the_vacuum_eV": {"HSE06": -4.35, "screened hybrid": -4.39, "r²SCAN+rVV10": -4.36, "rev-vdW-DF2": -4.6, "r²SCAN+rVV10 with spin–orbit coupling": -4.36}, "above_the_valence_band_eV": {"HSE06": 1.96, "screened hybrid": 2.41, "r²SCAN+rVV10": 1.72, "rev-vdW-DF2": 1.42, "r²SCAN+rVV10 with spin–orbit coupling": 1.7}, "below_the_conduction_band_eV": {"HSE06": 0.88, "screened hybrid": 1.33, "r²SCAN+rVV10": 0.87, "rev-vdW-DF2": 0.44, "r²SCAN+rVV10 with spin–orbit coupling": 0.87}}], "agreement_of_the_methods": "HSE06, r²SCAN+rVV10 and rev-vdW-DF2 agree on the sign of the formation energy from the elements, and span 0.21 eV, or 9% of the largest. HSE06, screened hybrid, r²SCAN+rVV10 and rev-vdW-DF2 agree on its charge at mid-gap. From the vacuum, the 4 functionals' (+1/0) levels span 0.19 eV, or 7% of HSE06's gap. From the vacuum, the 4 functionals' (0/-1) levels span 0.31 eV, or 11% of HSE06's gap. From the vacuum, the 4 functionals' (+1/-1) levels span 0.25 eV, or 9% of HSE06's gap.", "states": [{"charge": 1, "method": "HSE06", "net_spin_μB": 0, "structure": "One Cu lies in the sheet's middle plane, in line with a site of Se along the normal, with 2 Se at 2.41 Å and 6 Ga at 2.62 Å.", "Bader_charges_e": ["Cu +0.13"], "one_electron_levels_in_the_gap_eV": {"HSE06": ["2.84 (×3): empty, 53% on Ga, 39% on Se, 7% on Cu"], "r²SCAN+rVV10 with spin–orbit coupling": ["2.38 (×4): empty", "2.40 (×2): empty"]}, "charge_correction_eV": 0.74, "nearest_atoms": ["Cu 0.00 0.00 0.00", "Se 0.00 0.00 2.41", "Se 0.00 0.00 -2.41", "Ga -1.99 1.15 1.26", "Ga 1.99 1.14 1.26", "Ga 1.99 1.14 -1.26", "Ga -1.99 1.15 -1.26", "Ga 0.00 -2.29 1.26", "Ga 0.00 -2.29 -1.26"]}, {"charge": 0, "method": "HSE06", "net_spin_μB": 1, "structure": "One Cu lies 0.11 Å from the sheet's middle plane, in a hollow, with 2 Se at 2.35 and 2.50 Å and 6 Ga at 2.38, 2.52, 2.91 (×2) and 2.98 (×2) Å. Of the host's atoms, these have drawn apart: Ga–Se from 2.47 to 3.41 Å.", "largest_moments_μB": ["Ga 0.26", "Se 0.10", "Ga 0.08", "Cu 0.07", "Se 0.05"], "Bader_charges_e": ["Cu +0.12"], "one_electron_levels_in_the_gap_eV": {"HSE06": ["0.03: up, filled, 61% on Se, 35% on Ga", "1.54: up, filled, 52% on Ga, 39% on Se, 9% on Cu", "0.07: down, filled, 58% on Se, 35% on Ga, 7% on Cu", "2.43: down, empty, 55% on Ga, 38% on Se, 7% on Cu"], "r²SCAN+rVV10 with spin–orbit coupling": ["0.05: filled", "0.10: filled", "1.44: filled", "2.05: empty", "2.52 (×2): empty"]}, "nearest_atoms": ["Cu 0.00 0.00 0.12", "Se 0.64 -0.37 2.35", "Ga -1.56 0.90 -1.44", "Se 0.63 -0.36 -2.28", "Ga -2.05 1.19 0.97", "Ga 0.64 -2.58 1.30", "Ga 2.55 0.74 1.30", "Ga 0.61 -2.61 -1.18", "Ga 2.57 0.78 -1.18"], "next_states_found": [{"higher_by_eV": {"HSE06": 0.42}, "net_spin_μB": 1, "structure": "One Cu lies in the sheet's middle plane, in line with a site of Se along the normal, with 2 Se at 2.41 Å and 6 Ga at 2.62 Å."}]}, {"charge": -1, "method": "HSE06", "net_spin_μB": 0, "structure": "One Ga lies 0.41 Å from the sheet's middle plane, bridging two atoms, with 1 Cu at 2.35 Å, 3 Ga at 2.54 and 2.75 (×2) Å and 2 Se at 2.75 Å. One Cu lies 0.50 Å sideways from a site of Ga, with 3 Se at 2.33 and 2.71 (×2) Å and 2 Ga at 2.35 and 2.49 Å.", "Bader_charges_e": ["Ga +0.34", "Cu +0.15"], "one_electron_levels_in_the_gap_eV": {"HSE06": ["0.00: filled, 64% on Se, 35% on Ga", "0.07: filled, 64% on Se, 36% on Ga", "0.24: filled, 62% on Se, 25% on Ga, 13% on Cu", "0.89: filled, 53% on Ga, 39% on Se, 8% on Cu"], "r²SCAN+rVV10 with spin–orbit coupling": ["0.02 (×2): filled", "0.07 (×2): filled", "0.37 (×2): filled", "0.82 (×2): filled"]}, "charge_correction_eV": 0.73, "nearest_atoms": ["Ga 0.95 0.55 0.44", "Cu -0.95 -0.55 1.27", "Se -2.61 -1.51 2.59", "Ga -0.72 -0.42 -1.20", "Se 1.40 -1.36 2.36", "Se -0.48 1.89 2.36", "Ga 3.41 -0.35 1.30", "Ga 1.41 3.12 1.30", "Ga 1.38 2.96 -1.17", "Ga 3.26 -0.30 -1.17", "Ga -4.27 -0.37 1.27", "Ga -2.45 -3.52 1.27", "Se 3.31 1.91 2.39", "Se 1.36 -1.39 -2.35", "Se -0.52 1.87 -2.36", "Ga -2.36 2.95 1.24", "Ga 1.38 -3.52 1.24"]}], "lowest_neutral_shapes_of_the_search": [{"method": "r²SCAN+rVV10, roughly, in the small cell", "above_the_lowest_eV": 0.0, "net_spin_μB": 1, "structure": "One Cu lies 0.10 Å from the sheet's middle plane, in a hollow, with 2 Se at 2.35 and 2.51 Å and 6 Ga at 2.37, 2.51, 2.81, 2.87 (×2) and 2.92 Å. Of the host's atoms, these have drawn apart: Ga–Se from 2.46 to 3.31 Å."}, {"method": "r²SCAN+rVV10, roughly, in the small cell", "above_the_lowest_eV": 0.04, "net_spin_μB": 1, "structure": "One Cu lies in the sheet's middle plane, in a hollow, with 2 Se at 2.41 Å and 6 Ga at 2.43 (×2) and 2.87 (×4) Å. Of the host's atoms, these have drawn apart: Ga–Se from 2.46 to 2.98 Å (×2)."}, {"method": "r²SCAN+rVV10, roughly, in the small cell", "above_the_lowest_eV": 0.05, "net_spin_μB": 1, "structure": "One Cu lies 0.09 Å from the sheet's middle plane, in line with a site of Se along the normal, with 6 Ga at 2.38, 2.49 (×2), 2.55 (×2) and 2.59 Å and 2 Se at 2.47 and 2.91 Å."}, {"method": "r²SCAN+rVV10, roughly, in the small cell", "above_the_lowest_eV": 0.2, "net_spin_μB": 1, "structure": "One Cu lies in the sheet's middle plane, in a hollow, with 6 Ga at 2.50 Å."}], "run_times": ["r²SCAN+rVV10 single point in our DFT code (48 atoms): 17 s on 4 vCPUs (AMD EPYC).", "r²SCAN+rVV10 rough relaxations of the search, up to eight in turn, in our DFT code, 16 runs (49 atoms): 107 to 2,168 s each on 4 vCPUs (AMD EPYC 9755).", "relaxations with a learned potential, and not DFT (49 atoms): 5 s on one shared H100.", "r²SCAN+rVV10 single point in our DFT code, 5 runs (144 to 145 atoms): 64 to 247 s each on 16 vCPUs (AMD EPYC, AMD EPYC 9755, Intel Xeon 6975P-C).", "r²SCAN+rVV10 relaxation in our DFT code, 11 runs (145 atoms): 179 to 1,076 s each on 16 vCPUs (AMD EPYC 9755, Intel Xeon 6975P-C).", "HSE06 single point in our DFT code (144 atoms): 14 s on one H200.", "HSE06 relaxation in our DFT code, 8 runs (145 atoms): 17 to 49 s each on one H100.", "HSE06 search for a lower electronic state in our DFT code, 3 runs (145 atoms): 50 to 59 s each on one H100.", "r²SCAN+rVV10 search for a lower electronic state in our DFT code, 4 runs (145 atoms): 576 to 631 s each on 16 vCPUs (AMD EPYC 9755).", "screened hybrid single point in our DFT code (144 atoms): 48 s on one H200.", "screened hybrid single point with a search for a lower electronic state in our DFT code, 3 runs (145 atoms): 67 to 152 s each on one H100.", "rev-vdW-DF2 single point in our DFT code (144 atoms): 47 s on 16 vCPUs (AMD EPYC).", "rev-vdW-DF2 relaxation with a search for a lower electronic state in our DFT code, 3 runs (145 atoms): 217 to 592 s each on 16 vCPUs (AMD EPYC 9755).", "r²SCAN+rVV10 spin–orbit single point in our DFT code (144 atoms): 16 s on one H200.", "r²SCAN+rVV10 spin–orbit single point with a search for a lower electronic state in our DFT code, 3 runs (145 atoms): 31 to 55 s each on one H100."]}